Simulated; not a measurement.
{"formula": "ZrTaB3", "space_group": "Cmcm", "property": "relaxed structure and formation energy", "method": {"name": "r²SCAN", "program": "dft", "known_error": "On alloys and other crystals with few anions or none in our tests, it missed measured formation enthalpies by 0.05 eV per atom and volumes by 1.5% on average. Its competing phases and elements may have used any of our builds. Put on one zero, their energies agreed within 0.13 meV per atom in nine of ten, but about one magnetic run in fifty ended in another state."}, "notes": ["A learned potential took the relaxation's first steps, and DFT finished it. No distortion of lower symmetry was looked for, except any that an order of spins or orbitals brings, so the crystal may be unstable against one.", "The values with spin–orbit coupling rest on a further run, with no atom moved. All the others leave it out.", "The hull is built from a list of measured and predicted phases of these elements, in the same method. Most of those were relaxed by a learned potential and then loosely by DFT, which in a few left the potential's cell as it was.", "In our tests the cohesive energies of 22 transition metals missed by 0.4 eV per atom on average, and a compound carries its elements' errors in proportion.", "The states at the Fermi level are averaged over about 0.1 eV.", "A label such as B1 counts that element's sites, in the structure's order.", "The formation energy is relative to ω-Zr (lower in r²SCAN than its usual form), bcc Ta and α-rhombohedral B.", "Our list of phases has no other structure of this formula, so none was compared."], "values": {"formation_energy_eV_per_atom": -0.962, "energy_above_hull_meV_per_atom": 29, "cohesive_energy_eV_per_atom": 7.41, "band_gap_eV": 0.0, "states_at_fermi_level_per_eV_per_atom": 0.14, "unenhanced_sommerfeld_coefficient_mJ_per_K2_per_mol_of_atoms": 0.34, "density_g_per_cm3": 9.51, "volume_Å3_per_atom": 10.64, "magnetic_order": "none", "formation_energy_with_spin_orbit_eV_per_atom": -0.964, "band_gap_with_spin_orbit_eV": 0.0, "states_at_fermi_level_with_spin_orbit_per_eV_per_atom": 0.14, "dimensions_of_bonding": 3, "is_polar": false, "nearest_neighbours_Å": {"B–B": 1.83, "Ta–B": 2.42, "Zr–B": 2.51}, "neighbours": {"Zr": "12 B (8 at 2.51, 2 at 2.52 and 2 at 2.56 Å), 2 Ta at 3.07 Å and 6 Zr (2 at 3.16, 2 at 3.19 and 2 at 3.42 Å)", "Ta": "7 B (2 at 2.42, 4 at 2.44 and 1 at 2.52 Å), 8 Ta (4 at 2.94, 2 at 3.16 and 2 at 3.42 Å) and 2 Zr at 3.07 Å", "B1": "3 B (1 at 1.85 and 2 at 1.86 Å), 2 Ta at 2.42 Å and 4 Zr at 2.51 Å", "B2": "3 B (2 at 1.83 and 1 at 1.85 Å) and 6 Zr (4 at 2.51 and 2 at 2.52 Å)", "B3": "2 B at 1.86 Å (116° apart), 5 Ta (4 at 2.44 and 1 at 2.52 Å) and 2 Zr at 2.56 Å"}, "lowest_mixture_of_other_formulas": [{"formula": "ZrB2", "space_group": "P6/mmm", "share_of_atoms": 0.6, "formation_energy_eV_per_atom": -1.063, "structure_is_from": "the Materials Project"}, {"formula": "TaB", "space_group": "Cmcm", "share_of_atoms": 0.4, "formation_energy_eV_per_atom": -0.884, "structure_is_from": "the Materials Project"}], "energy_above_that_mixture_meV_per_atom": 29}, "structure": {"cell": {"a": 3.42, "b": 19.655, "c": 3.165}, "sites": [["Zr", "4c", 0, 0.0704, 0.25], ["Ta", "4c", 0, 0.7955, 0.25], ["B", "4c", 0, 0.3826, 0.25], ["B", "4c", 0, 0.4765, 0.25], ["B", "4c", 0, 0.6675, 0.25]], "relaxed_in": "r²SCAN", "before_relaxation": {"source": "a calculated one, made by putting other elements into a structure from the Materials Project or the Crystallography Open Database and relaxing it with the learned potential PET-OMat", "space_group": "Cmcm", "cell": {"a": 3.42, "b": 19.735, "c": 3.17}, "sites": [["Zr", "4c", 0, 0.07, 0.25], ["Ta", "4c", 0, 0.7957, 0.25], ["B", "4c", 0, 0.3826, 0.25], ["B", "4c", 0, 0.4765, 0.25], ["B", "4c", 0, 0.6671, 0.25]]}}, "notes_on_the_results": {"notes": ["The relaxed crystal is itself among the listed phases, one from Alexandria.", "No lower state came from starting with parallel spins.", "Its electrons could fill whole bands, but these overlap the next by at least 1.32 eV."]}, "run_times": {"relaxation_and_ground_state": ["The learned potential PET-MAD, first guess at the structure, which DFT may not use (10 atoms): 11 s on 4 vCPUs (AMD EPYC).", "r²SCAN single point, 5 runs (10 atoms): from 9 s (96 k-points, spin-polarised) to 18 s (810 k-points) on 4 vCPUs (AMD EPYC), summing to 63 s.", "r²SCAN relaxation, 2 runs (10 atoms): 10 s (810 k-points, 5 steps) and 11 s (336 k-points, 6 steps) on 16 vCPUs (AMD EPYC).", "r²SCAN single point with band energies (10 atoms, 384 k-points, bands at 345 k-points): 14 s on 16 vCPUs (Intel Xeon).", "r²SCAN single point with density of states (10 atoms, 243 k-points, 1,944-point k-mesh for the density of states): 5 s on 16 vCPUs (AMD EPYC).", "r²SCAN+SOC single point with density of states (10 atoms, 243 k-points, 1,944-point k-mesh for the density of states): 21 s on 16 vCPUs (AMD EPYC).", "Together these used 21 vCPU-minutes."]}}